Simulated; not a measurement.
{"formula": "AsPO4", "space_group": "Pnma", "property": "core-level shift in X-ray photoemission", "of": {"line": "As 3d", "reference": "arsenic, in space group 166"}, "method": {"name": "r²SCAN without spin–orbit coupling, with a core electron taken out of one atom in a supercell of 48 atoms, and the valence electrons relaxed (ΔSCF). Our own script subtracts the reference crystal's result", "program": "VASP 6.6.1, with our DFT code and pydefect 0.10.1 for a charged supercell's images", "known_error": "In our tests on 16 lines of oxides with a gap, 11 shifts were 0.4 to 1.5 eV above the measured ones, by 1.1 on average, and the others, which were Ti's and those of the narrow-gap Bi₂O₂Se, were up to 0.8 below them."}, "notes": ["The hole leaves the supercell charged. The screening part includes a correction of +0.76 eV for its periodic images, with the electrons' permittivity of 3.1 to 3.5 that our DFT code gives in r²SCAN.", "Where As is bonded to oxygen or fluorine, as here, its line is less sure than usual. In our tests on oxides, a second code's shifts differed from VASP's by 0.3 to 0.5 eV.", "Counted from the valence band's top, as the known error's measurements of such crystals are too, a shift tells as much of that top as of the atom's charge. Counted from the Fermi level, as most spectra are, the line would lie higher by up to that top's real distance from the conduction band. The top is r²SCAN's, whose error differs between kinds of state, so a small shift between two crystals with unlike tops may be the functional's.", "A positive shift is a higher binding energy than the reference's. The initial-state part is from the level's depth in the ground state, and the screening part is positive where the hole is screened less well than in the reference. Satellites, vibrations and surfaces are left out.", "The level's depth is from the crystal's own cell, and the screening part from two runs of the supercell with the same settings, with the hole and without. There the hole's atom is a species of its own, and the others may have softer PAW files.", "The reference was calculated at its measured structure.", "The remaining notes are on the crystal's structure and ground state.", "The gap in r²SCAN+rVV10 is typically 20 to 30% too narrow, by our tests."], "caution": "Some of these results are doubtful; see the notes after them.", "structure": {"cell": {"a": 8.301, "b": 5.04, "c": 7.108}, "sites": [["As", "4c", 0.2494, 0.25, 0.1998], ["P", "4c", 0.0782, 0.25, 0.819], ["O", "4c", 0.2333, 0.25, 0.9457], ["O", "4c", 0.4208, 0.25, 0.5827], ["O", "8d", 0.0971, 0.0043, 0.6863]], "relaxed_in": "r²SCAN+rVV10", "starting_structure": "a measured one from the Crystallography Open Database"}, "values": {"binding_energy_from_the_valence_band_top_eV": 42.51, "binding_energy_shift_eV": 0.81, "initial_state_part_eV": -1.29, "screening_part_eV": 2.1, "counted_from": "the valence band's top", "reference_counted_from": "the Fermi level"}, "ground_state": {"method": "r²SCAN+rVV10", "program": "our DFT code", "energy_above_hull_meV_per_atom": 0, "magnetic_order": "none"}, "notes_on_the_results": {"notes": ["In the supercell of the reference, arsenic, the hole raises the Fermi level by 0.2 eV, so these energies may all be too low by up to that much.", "The remaining notes are on the crystal's structure and ground state.", "An estimate puts this formula's other structure higher. It rests on a stored DFT result in VASP's r²SCAN+D4, shifted by a fit to the scale of our DFT code's r²SCAN+rVV10. Only the shift depends on a structure that a learned potential relaxed."]}, "run_times": {"this_property": ["Our DFT code, r²SCAN DFPT permittivity and Born charges with their ground state (24 atoms, 36 k-points, further k-points of its own for the field's response): 15 s on 16 vCPUs (AMD EPYC).", "pydefect, image-charge correction: 2 s on 4 vCPUs (Intel Xeon).", "Its runs, timed or not, include those on its reference."]}}